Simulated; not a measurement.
{"formula": "CsCu2I2Br", "space_group": "P2_1/m", "property": "electric field gradients and quadrupole couplings", "method": {"name": "r²SCAN+rVV10", "program": "dft", "known_error": "In our tests on 74 crystals, 83 quadrupole couplings of various elements lay typically 10% from the measured ones, and within 25% four times in five, though small ones can be far off."}, "notes": ["The gradients are for atoms at rest. Vzz is the tensor's principal value of largest size. A coupling is the size of eQVzz/h, for the isotope's tabulated quadrupole moment Q (Stone, IAEA, INDC(NDS)-0833, 2021). A site's number counts its element's sites in the structure's order.", "Spin–orbit coupling is left out, which can move the gradients at and beside I. In our tests it moved some heavy elements' by next to nothing, and Bi's in Bi₂Se₃ by over half.", "The remaining notes are on the crystal's structure and ground state.", "r²SCAN binds monovalent Cu in halides too weakly against divalent Cu and the metal, by 0.3 to 0.5 eV for each Cu atom in our tests against measurement. So it makes the real CuCl, CuBr and CuI unstable, and halides with less Cu too stable.", "r²SCAN+rVV10 puts Cu's and Ag's filled d levels too high, so such a compound's gap is typically 1 to 2 eV too narrow, and can close."], "caution": "Some of these results are doubtful; see the notes after them.", "structure": {"cell": {"a": 7.94, "b": 6.059, "c": 8.207, "beta": 102.93}, "sites": [["Cs", "2e", 0.1599, 0.25, 0.3328], ["Cu", "4f", 0.3611, 0.5369, 0.8743], ["I", "2e", 0.1119, 0.25, 0.8567], ["I", "2e", 0.6599, 0.25, 0.403], ["Br", "2e", 0.606, 0.25, 0.8645]], "relaxed_in": "r²SCAN+rVV10", "starting_structure": "a calculated one from the Alexandria database"}, "values": {"sites": {"Cs": {"Vzz_1e21_V_per_m2": 2.72, "asymmetry": 0.32, "isotope": "133Cs", "quadrupole_coupling_size_MHz": 0.225, "highest_NQR_line_MHz": 0.048}, "Cu": {"Vzz_1e21_V_per_m2": 2.22, "asymmetry": 0.96, "Vzz_axis": "at 80° to its shortest bond (to Br)", "isotope": "63Cu", "quadrupole_coupling_size_MHz": 11.8, "highest_NQR_line_MHz": 6.73}, "I1": {"Vzz_1e21_V_per_m2": -19.0, "asymmetry": 0.06, "isotope": "127I", "quadrupole_coupling_size_MHz": 316, "highest_NQR_line_MHz": 94.6}, "I2": {"Vzz_1e21_V_per_m2": 29.4, "asymmetry": 0.33, "isotope": "127I", "quadrupole_coupling_size_MHz": 489, "highest_NQR_line_MHz": 144}, "Br": {"Vzz_1e21_V_per_m2": -14.0, "asymmetry": 0.43, "isotope": "79Br", "quadrupole_coupling_size_MHz": 104, "highest_NQR_line_MHz": 53.7}}}, "ground_state": {"method": "r²SCAN+rVV10", "program": "dft", "energy_above_hull_meV_per_atom": 34, "magnetic_order": "none"}, "notes_on_the_results": {"notes": ["By Löwdin's projections, Cu's d orbitals hold 9.90 electrons, and dxy + dx²−y² − (dxz + dyz)/2 − dz² is −0.01, with z along the axis of Vzz. These counts move charge from anions to cations, so they compare only between sites with like neighbours, and to about 0.03 electron. A positive imbalance makes Vzz more positive, but uneven p orbitals, which aren't counted, often outweigh it.", "Where the asymmetry is near 1, Vzz's sign and axis say little."]}, "run_times": {"this_property": ["r²SCAN+rVV10 single point with electric field gradients (12 atoms, 96 k-points): 18 s on 16 vCPUs (Intel Xeon).", "r²SCAN+rVV10 single point (12 atoms, 96 k-points): 29 s on 16 vCPUs (Intel Xeon).", "Together these used 13 vCPU-minutes."]}}